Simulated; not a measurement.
{"formula": "CdZnS2", "space_group": "P-4m2", "property": "point defect", "of": {"defect": "Li on Zn's site"}, "method": {"name": "r²SCAN supercell at one k-point, searched from several starting structures in PBEsol, corrected for its size, and set against HSE06's band edges", "program": "VASP 6.6.1, with our DFT code for the band edges and the permittivity, and pydefect 0.10.1 for the correction", "known_error": "Twenty-four acceptors' levels were 0.26 eV from measured ones on average, and mostly too deep, and localised holes were up to 0.8 eV too deep; formation energies were 0.5 eV off for Schottky and Frenkel pairs, nearly all in halides, and a like calculation of neutral oxygen vacancies was 0.8 eV off."}, "notes": ["Charges from +1 to −1 were calculated, in a supercell of 48 atoms whose images lie 10.5 Å apart. There, at one k-point, VASP relaxed seven defect structures with PBEsol, and then, with r²SCAN, the best at each charge that the defect held. A relaxation stops, often at its first step in the second functional, once it is predicted to gain under 4 meV more in the first or 8 meV in the second, and that gain is counted. One that runs out of steps may have up to 50 meV left. The size correction (after Kumagai and Oba) uses a static permittivity of 8.8 to 9.1 by axis.", "The remaining notes are on the crystal's structure and ground state.", "The gap in r²SCAN is typically 20 to 30% too narrow, by our tests."], "caution": "Some of these results are doubtful; see the notes after them.", "values": {"host_band_gap_eV": 2.54, "stable_charges": [0, -1], "further_charges_may_be_stable": true, "transition_levels": [{"charges": "0/-1", "above_valence_band_eV": 0.23, "below_conduction_band_eV": 2.31}], "formation_energy_with_fermi_level_at_valence_band_top_eV": {"+1": 1.27, "0": 1.17, "-1": 1.4}, "formation_energy_with_fermi_level_in_mid_gap_eV": 0.13, "growth_for_these_energies": {"favours_the_defect": "most", "chemical_potentials_from_elements_at_0_K_eV": {"Li": -2.27, "Zn": -1.96}, "in_equilibrium_with": ["the phases into which the crystal would decompose, in its place", "elemental S", "solid CdS from the Materials Project", "solid Li₂S from the Materials Project"]}, "unpaired_electrons": {"0": 1, "-1": 0}}, "structure": {"cell": {"a": 3.953, "c": 5.709}, "sites": [["Cd", "1a", 0, 0, 0], ["Zn", "1c", 0.5, 0.5, 0.5], ["S", "2g", 0, 0.5, 0.276]], "relaxed_in": "r²SCAN", "starting_structure": "a calculated one from the Materials Project"}, "ground_state": {"method": "r²SCAN", "program": "our DFT code", "energy_above_hull_meV_per_atom": 20, "magnetic_order": "none"}, "notes_on_the_results": {"notes": ["Aligned by the mean electrostatic potential, HSE06's valence-band top lies 0.42 eV below r²SCAN's, and its conduction-band bottom 0.20 eV above r²SCAN's, whose gap is 1.92 eV with the supercell's settings. Unless it is said below, a deep level stays put while those edges move, so its depth changes by that edge's shift.", "At the level (0/−1) the hole is localised on a single S (one with 2 Cd, 1 Li and 1 Zn neighbours), though it is at the point of spreading. Its energy is taken from the orbital that it empties, in the distorted cell with that orbital filled, since r²SCAN would spread it out, and moves with the valence-band top from r²SCAN to HSE06. In our tests holes that spread this far over their neighbours came out 0.2 to 0.3 eV too deep in a cell of the usual size. It isn't known whether the defect can turn positive, since no starting structure put a second hole into the first one's distortion.", "At a charge of −1, it has 4 S at 2.42 Å, where Zn had 4 S at 2.35 Å. At a charge of 0 the defect has the localised hole. 46% of its orbital is on one S, with 14% in all on two more S nearby. The first S's bond to Zn, of 2.29 Å, lengthens by 0.12 Å, its bond to Li, of 2.42 Å, lengthens by 0.36 Å, and its 2 bonds to Cd, of 2.49 Å, lengthen by between 0.05 and 0.10 Å. The S moves 0.25 Å relative to those neighbours.", "At a charge of +1 it or the atoms near it can rearrange, but the best such structure that was found misses being stable by 0.10 eV where it comes nearest: it has 4 S at 2.28 to 2.39 Å, where Zn had 4 S at 2.35 Å, and lies 0.5 Å off the site, and 2 S atoms have moved 0.9 Å off their sites.", "These energies put the crystal 20 meV per atom above its competing phases, which is within the functional's error, so the chemical potentials are those at which those phases coexist.", "The following capture's numbers are only for information, and aren't settled, since the carrier is loosely trapped, and in GaN such a one's emission came out 0.8 eV too low. At a charge of 0 the defect can capture an electron from the conduction-band bottom, which frees 2.31 eV. The atoms then move, by 3.3 amu^½ Å in mass-weighted distance, and give 0.54 eV to phonons, so the emission peaks at 1.77 eV. Of that relaxation, 0.14 eV is the correction for the cell's size, mostly for the ions' polarisation beyond it. The motion and its forces are only those within the cell. By the forces that set off that motion, the phonons' mean energy is 27 meV, and so the Huang–Rhys factor is 20. That makes the band 0.28 eV wide at half its height in the cold, and 0.41 eV at 300 K. The two states' parabolas cross 1.4 eV up, which is the classical barrier to capture without light. Any error in HSE06's gap passes into these energies.", "With the Fermi level less than 1.14 eV below the conduction-band bottom its energy is below zero, so it would form until it had pushed the Fermi level back.", "At a charge of 0 the hole is no deeper than so loose a carrier can come out too deep, so it may not be localised at all. Only the nearest neighbours are listed, so longer bonds may be left out. HSE06 often makes so wide a gap too narrow, by a few tenths of an eV or, in the widest, by over 2 eV, so levels may lie further from one edge or both than is given, and one just inside the true gap may be missed. The edges' error also passes into the formation energies of charged states, and of those with a shallow or localised carrier.", "The remaining notes are on the crystal's structure and ground state.", "Another structure of this formula, one built by analogy in space group I-42d, lies 12 meV per atom below the crystal."]}, "run_times": {"this_property": ["Our DFT code, r²SCAN single point (4 atoms, 96 k-points): 2 s on 4 vCPUs (Intel Xeon).", "Our DFT code, HSE06 single point (4 atoms, 108 k-points): 6 s on 16 vCPUs (Intel Xeon).", "Our DFT code, r²SCAN single point with band energies (4 atoms, 216 k-points, bands at 4 k-points): 4 s on 4 vCPUs (Intel Xeon).", "Our DFT code, r²SCAN DFPT Γ-point phonons, permittivity and Born charges with their ground state (4 atoms, 150 k-points, 600-point k-mesh for the field's response in a reduced basis): 1.7 min on 4 vCPUs (Intel Xeon).", "pydefect, finite-size charge corrections, 10 runs: 2 to 3 s each on 4 vCPUs, summing to 25 s.", "Its runs, timed or not, include those on the perfect crystal, and any on an element, but not those behind its hull of competing phases."]}}